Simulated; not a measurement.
{"formula": "HfSnO4", "space_group": "Cmmm", "property": "electric field gradients and quadrupole couplings", "method": {"name": "r²SCAN", "program": "dft", "known_error": "In our tests on 74 crystals, 83 quadrupole couplings of various elements lay typically 10% from the measured ones, and within 25% four times in five, though small ones can be far off."}, "notes": ["The gradients are for atoms at rest. Vzz is the tensor's principal value of largest size. A coupling is the size of eQVzz/h, for the isotope's tabulated quadrupole moment Q (Stone, IAEA, INDC(NDS)-0833, 2021). A site's number counts its element's sites in the structure's order.", "Spin–orbit coupling is left out, which can move the gradients at and beside Hf and Sn. In our tests it moved some heavy elements' by next to nothing, and Bi's in Bi₂Se₃ by over half.", "The remaining notes are on the crystal's structure and ground state.", "The gap in r²SCAN is typically 20 to 30% too narrow, by our tests."], "caution": "Some of these results are doubtful; see the notes after them.", "structure": {"cell": {"a": 6.779, "b": 6.831, "c": 3.201}, "sites": [["Hf", "2a", 0, 0, 0], ["Sn", "2c", 0.5, 0, 0.5], ["O", "4h", 0.1957, 0, 0.5], ["O", "4i", 0, 0.3062, 0]], "relaxed_in": "r²SCAN", "starting_structure": "a calculated one, made by putting other elements into a structure from the Materials Project or the Crystallography Open Database and relaxing it with the learned potential PET-OMat"}, "values": {"sites": {"Hf": {"Vzz_1e21_V_per_m2": 12.8, "asymmetry": 0.95, "isotope": "177Hf", "quadrupole_coupling_size_MHz": 1042, "highest_NQR_line_MHz": 202}, "Sn": {"Vzz_1e21_V_per_m2": 5.65, "asymmetry": 0.86}, "O1": {"Vzz_1e21_V_per_m2": 5.78, "asymmetry": 0.42, "Vzz_axis": "along a (towards a neighbouring Sn)", "isotope": "17O", "quadrupole_coupling_size_MHz": 3.58, "highest_NQR_line_MHz": 1.04}, "O2": {"Vzz_1e21_V_per_m2": -7.69, "asymmetry": 0.66, "Vzz_axis": "along a", "isotope": "17O", "quadrupole_coupling_size_MHz": 4.76, "highest_NQR_line_MHz": 1.33}}}, "ground_state": {"method": "r²SCAN", "program": "dft", "energy_above_hull_meV_per_atom": 26, "magnetic_order": "none"}, "notes_on_the_results": {"notes": ["By Löwdin's projections, O1's p orbital along the axis of Vzz holds 1.58 electrons, and the two across it 1.73 each on average; O2's p orbital along the axis of Vzz holds 1.82 electrons, and the two across it 1.63 each on average. These counts move charge from anions to cations, so they compare only between sites with like neighbours, and to about 0.03 electron. In our tests an imbalance of under 0.2 electron followed the gradient poorly.", "Where the asymmetry is near 1, Vzz's sign and axis say little."]}, "run_times": {"this_property": ["r²SCAN single point with electric field gradients (6 atoms, 512 k-points): 7 s on 4 vCPUs (AMD EPYC).", "r²SCAN single point (6 atoms, 512 k-points): 7 s on 4 vCPUs (AMD EPYC).", "Together these used 56 vCPU-seconds."]}}